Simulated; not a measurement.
{"formula": "MnRuIr2", "space_group": "I4/mmm", "property": "electric field gradients and quadrupole couplings", "method": {"name": "r²SCAN", "program": "dft", "known_error": "These runs use the DFT code's usual PAW data, as the ground state did."}, "notes": ["The gradients are for atoms at rest. Vzz is the tensor's principal value of largest size. A coupling is the size of eQVzz/h, for the isotope's tabulated quadrupole moment Q (Stone, IAEA, INDC(NDS)-0833, 2021).", "Spin–orbit coupling is left out, which can move the gradients at and beside Ir. In our tests it moved some heavy elements' by next to nothing, and Bi's in Bi₂Se₃ by over half.", "The gradients are those of the magnetic state, whose order, uneven filling of the orbitals or slight distortion can give a site a gradient or an asymmetry that the structure's symmetry forbids. Where it makes a site's atoms differ, the largest is given. An NQR line leaves out the hyperfine field of that order, which would split it.", "The remaining notes are on the crystal's structure and ground state.", "r²SCAN can give a metal moments that are too large, or that the real one lacks, and can choose the wrong order."], "caution": "Some of these results are doubtful; see the notes after them.", "structure": {"cell": {"a": 3.804, "c": 7.614}, "sites": [["Mn", "2a", 0, 0, 0], ["Ru", "2b", 0, 0, 0.5], ["Ir", "4d", 0, 0.5, 0.25]], "relaxed_in": "r²SCAN", "starting_structure": "a calculated one from the Alexandria database"}, "values": {"sites": {"Mn": {"Vzz_1e21_V_per_m2": -0.54, "asymmetry": 0.0, "isotope": "55Mn", "quadrupole_coupling_size_MHz": 4.33, "highest_NQR_line_MHz": 1.3}, "Ru": {"Vzz_1e21_V_per_m2": -0.01}, "Ir": {"Vzz_1e21_V_per_m2": 5.4, "asymmetry": 0.0, "Vzz_axis": "along c", "isotope": "191Ir", "quadrupole_coupling_size_MHz": 107, "highest_NQR_line_MHz": 53.3}}}, "ground_state": {"method": "r²SCAN", "program": "dft", "energy_above_hull_meV_per_atom": 58, "magnetic_order": "antiferromagnetic"}, "notes_on_the_results": {"notes": ["By Löwdin's projections in the DFT code, Ir's d orbitals hold 7.94 electrons, and dxy + dx²−y² − (dxz + dyz)/2 − dz² is −0.06, with z along the axis of Vzz. These counts move charge from anions to cations, so they compare only between sites with like neighbours, and to about 0.03 electron. A positive imbalance makes Vzz more positive, but uneven p orbitals, which aren't counted, often outweigh it.", "The gradient at Ir is less sure than the known error says.", "At Mn and Ru, a coarser mesh of k-points may change the gradient by up to a quarter, or by 0.04 × 10²¹ V/m² where it is small.", "At Ru the asymmetry comes out as 0.00, and 101Ru's coupling and highest NQR line as 0.144 and 0.043 MHz. Only Vzz is given as a value, and it shows only that the gradient is near zero, since in a metal so small a one may be mostly the k-mesh's noise."]}, "run_times": {"this_property": ["r²SCAN single point with electric field gradients (8 atoms, 3,584 k-points, spin-polarised): 55 s on 16 vCPUs (Intel Xeon).", "r²SCAN single point with electric field gradients on a coarser k-mesh as a check (8 atoms, 1,690 k-points, spin-polarised): 4.7 min on 4 vCPUs (Intel Xeon).", "r²SCAN single point (8 atoms, 810 k-points, spin-polarised): 57 s on 4 vCPUs (Intel Xeon).", "Together these used 37 vCPU-minutes."]}}